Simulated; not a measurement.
{"formula": "Sc4Ge2N", "space_group": "I4/mmm", "property": "magnetic moments under pressure", "method": {"name": "r²SCAN, from cells of slightly less and more volume with the shape and atoms relaxed, at 0 K", "program": "dft", "known_error": "In our tests of r²SCAN on three strongly magnetic metals, the net moment's fall with pressure was within 12% of the measured one in two of them, but three times too small in YFe₂, and in 29 crystals whose d ln m/d ln V was 1 or more, another meta-GGA found no magnetic order in half, and typically differed by a factor of two in the rest."}, "caution": "The crystal's structure or ground state is in some doubt; see the notes after the results.", "structure": {"cell": {"a": 4.236, "c": 14.256}, "sites": [["Sc", "4c", 0, 0.5, 0], ["Sc", "4e", 0, 0, 0.1645], ["Ge", "4e", 0, 0, 0.3595], ["N", "2a", 0, 0, 0]], "relaxed_in": "r²SCAN", "starting_structure": "a calculated one from the Alexandria database"}, "values": {"log_moment_slope_with_log_volume": 1.79, "hydrostatic_bulk_modulus_GPa": 105}, "ground_state": {"method": "r²SCAN", "program": "dft", "energy_above_hull_meV_per_atom": 61, "magnetic_order": "ferromagnetic", "kind_of_order_is_decided_in_this_method": false}, "notes_on_the_results": {"notes": ["With 2% less and more volume (steps of 0.02 in ln V), and the shape and atoms relaxed, in the same magnetic order, the pressure changes by +2.19 and −2.01 GPa, which is a bulk modulus of 105 GPa. Each 1% of volume changes a by 0.32% and c by 0.35%.", "The integral of the spin density's size, which is 0.12 μB per atom, changes by −4.01% when squeezed and by +3.16% when stretched, so d ln m/d ln V is 1.79. The net moment changes by −0.024 and +0.018 μB per formula unit.", "The remaining notes are on the crystal's structure and ground state.", "The magnetic order is undecided, since the lowest states are too close to rank with confidence. DFT often gives a metal weak moments that the real one lacks, so this one's may not be real."]}, "run_times": {"this_property": ["r²SCAN relaxation in a fixed cell, 5 runs (7 atoms, 800 k-points, spin-polarised): from 13 s (1 step) to 23 s (4 steps) on 16 vCPUs (AMD EPYC), summing to 82 s."]}}